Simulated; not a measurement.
{"material": "amorphous Sc₀.₉Sr₀.₁O₁.₄₅ on Si", "family": "amorphous insulators on silicon, germanium and other cubic channels", "design": {"channel": "Si", "host": "Sc", "guest": "Sr", "share": 0.1, "nitrogen": 0}, "what": "one periodic stack of amorphous Sc₀.₉Sr₀.₁O₁.₄₅ and Si(001), with two interfaces", "formula": "Sc44Sr5O87Si88", "method": "A stack is periodic, with two abrupt interfaces on Si(001), and has no native oxide, interlayer, hydrogen or fixed charge. The insulator has just enough extra anions to take the electrons of the faces' cut bonds. The insulator was melted and quenched between the faces by the learned potential PET-MAD, with every mass set to 25 u, under restraints that keep the channel whole, its back bonds free of anions, the anions apart and the film unpolarised. Then r²SCAN relaxed it for up to about eight steps at one k-point, with the channel's inner planes held, and lined up the two sides by the potentials at their atoms. The insulator's edges are medians over 6 cells of the glass alone, which PET-MAD quenched and r²SCAN relaxed. They are from PBE0 with 1/ε∞ of exact exchange, in one snapshot of PET-MAD's zero-point and 300 K vibrations. The channel's edges are HSE06's at r²SCAN's lattice, with the valence edge raised as spin–orbit coupling raises r²SCAN's. The code is our DFT code, but for the channel's lattice and spin–orbit shift and the glass's ε∞, which are VASP's.", "check_against_measurements": {"summary": "This method failed its check, against internal photoemission from one group on 12 channels and photoemission from seven groups on silicon. Between channels, a change in the insulator's conduction edge over the channel's valence edge was 0.68 eV off (root mean square), where 0.5 was allowed and predicting no change gives 0.70. A change of insulator was 0.69 eV off for electrons, against 0.64, and 0.87 for holes, against 0.92. Without silica, both were about twice as far off as predicting no change. Against internal photoemission, the conduction edges of insulators other than silica lay 0.5 eV too low on silicon, on average, and 0.5 eV too high on germanium. Barriers for holes were 0.7 eV too high on average, and Al₂O₃'s and HfO₂'s on silicon 0.9 to 2.3 eV too high. Nine of the alloy channels weren't compared, SiGe among them. The channel's gap, which the barrier for electrons subtracts, is unchecked, as are the density, the permittivity and the bonds.", "properties": {}}, "caveats": ["The potential feels no long-range field, and it sets where the ions near the interface end up, and so the interface's dipole. Melting eight pairs again in r²SCAN moved their mean barriers by up to 0.7 eV, and the standard errors leave that out.", "A stack has a gap if r²SCAN gives it over 0.3 eV at its one k-point. The others are averaged in, and the mean is unsound if they are the majority.", "By our own rule, a cell is partly crystallised if its cations' strongest Bragg peak is over half a perfect crystal's. Glassy ones have 0.15 to 0.4 of it, and some lie between.", "The hybrid's gaps of these glasses can miss those of real films by about 2 eV either way. Silica's is 9.9 eV against a measured 8.9 (Afanas'ev and Stesmans, 2000)."], "against_photoemission": "This very pair wasn't compared. In the check's Sc₂O₃ on Si, the insulator's conduction edge over the channel's valence edge is 0.33 eV below one group's measured value, and the barrier for holes is 0.51 eV above what follows from that group's gap of the insulator. This design may miss by another amount.", "this_stack": {"electron_barrier_ev": 1.483, "hole_barrier_ev": 3.313, "r2scan_gap_at_one_k_point_ev": 1.267}, "mean_of_all_stacks": {"electron_barrier_ev": 1.682, "hole_barrier_ev": 3.112, "percent_with_a_gap": 100.0}, "partly_crystallised": false, "strongest_bragg_peak_of_the_cations": 0.23, "mean_atom_of_the_channel_faces": {"bonds_to_insulator_anions": 2.0, "bonds_to_insulator_cations": 0.0, "bonds_along_the_face": 0.0, "share_with_under_four_bonds": 0.0}, "largest_force_left_ev_angstrom": 0.095, "quench_ps": 13.8, "structure_from_learned_potential": {"lattice_angstrom": [[10.88, 0.0, 0.0], [0.0, 10.88, 0.0], [0.0, 0.0, 31.361]], "sites_fractional": [["Si", 0.9755, 0.9915, 0.4388], ["Si", 0.2785, 0.2764, 0.4294], ["Si", 0.0257, 0.5056, 0.4389], ["Si", 0.2201, 0.7239, 0.4309], ["Si", 0.524, 0.0386, 0.4344], ["Si", 0.726, 0.2509, 0.4312], ["Si", 0.4834, 0.4813, 0.4244], ["Si", 0.7633, 0.7859, 0.4453], ["Si", 0.1275, 0.3784, 0.3891], ["Si", 0.3767, 0.1257, 0.3887], ["Si", 0.1143, 0.8772, 0.393], ["Si", 0.3676, 0.6263, 0.3875], ["Si", 0.6228, 0.375, 0.383], ["Si", 0.8712, 0.13, 0.3927], ["Si", 0.6286, 0.8828, 0.3948], ["Si", 0.8693, 0.6252, 0.4008], ["Si", 0.9999, 0.2494, 0.3481], ["Si", 0.2461, 0.9971, 0.3485], ["Si", 0.9919, 0.7469, 0.3501], ["Si", 0.2488, 0.5002, 0.3445], ["Si", 0.4976, 0.2468, 0.3438], ["Si", 0.7513, 0.0016, 0.3479], ["Si", 0.5028, 0.7548, 0.3491], ["Si", 0.7554, 0.5075, 0.3484], ["Si", 0.125, 0.125, 0.3035], ["Si", 0.375, 0.375, 0.3035], ["Si", 0.125, 0.625, 0.3035], ["Si", 0.375, 0.875, 0.3035], ["Si", 0.625, 0.125, 0.3035], ["Si", 0.875, 0.375, 0.3035], ["Si", 0.625, 0.625, 0.3035], ["Si", 0.875, 0.875, 0.3035], ["Si", 0.0, 0.0, 0.2602], ["Si", 0.25, 0.25, 0.2602], ["Si", 0.0, 0.5, 0.2602], ["Si", 0.25, 0.75, 0.2602], ["Si", 0.5, 0.0, 0.2602], ["Si", 0.75, 0.25, 0.2602], ["Si", 0.5, 0.5, 0.2602], ["Si", 0.75, 0.75, 0.2602], ["Si", 0.125, 0.375, 0.2168], ["Si", 0.375, 0.125, 0.2168], ["Si", 0.125, 0.875, 0.2168], ["Si", 0.375, 0.625, 0.2168], ["Si", 0.625, 0.375, 0.2168], ["Si", 0.875, 0.125, 0.2168], ["Si", 0.625, 0.875, 0.2168], ["Si", 0.875, 0.625, 0.2168], ["Si", 0.0, 0.25, 0.1735], ["Si", 0.25, 0.0, 0.1735], ["Si", 0.0, 0.75, 0.1735], ["Si", 0.25, 0.5, 0.1735], ["Si", 0.5, 0.25, 0.1735], ["Si", 0.75, 0.0, 0.1735], ["Si", 0.5, 0.75, 0.1735], ["Si", 0.75, 0.5, 0.1735], ["Si", 0.125, 0.125, 0.1301], ["Si", 0.375, 0.375, 0.1301], ["Si", 0.125, 0.625, 0.1301], ["Si", 0.375, 0.875, 0.1301], ["Si", 0.625, 0.125, 0.1301], ["Si", 0.875, 0.375, 0.1301], ["Si", 0.625, 0.625, 0.1301], ["Si", 0.875, 0.875, 0.1301], ["Si", 0.0006, 1.0, 0.0851], ["Si", 0.2541, 0.2482, 0.0871], ["Si", 0.9991, 0.4984, 0.086], ["Si", 0.2556, 0.7512, 0.0844], ["Si", 0.5007, 0.9963, 0.0868], ["Si", 0.7525, 0.2542, 0.0855], ["Si", 0.502, 0.5001, 0.0842], ["Si", 0.7548, 0.7472, 0.086], ["Si", 0.132, 0.3761, 0.0444], ["Si", 0.3772, 0.1215, 0.0436], ["Si", 0.1354, 0.8831, 0.0408], ["Si", 0.3877, 0.6321, 0.0382], ["Si", 0.6317, 0.3785, 0.0394], ["Si", 0.8818, 0.1349, 0.0415], ["Si", 0.6346, 0.8782, 0.0438], ["Si", 0.8784, 0.6236, 0.0401], ["Si", 0.0326, 0.2363, 0.9978], ["Si", 0.2403, 0.0255, 0.9938], ["Si", 0.0298, 0.7358, 0.001], ["Si", 0.2376, 0.5185, 0.0012], ["Si", 0.522, 0.2262, 0.0018], ["Si", 0.737, 0.0264, 0.0012], ["Si", 0.5405, 0.7422, 0.9953], ["Si", 0.7393, 0.5169, 0.9917], ["O", 0.151, 0.2424, 0.5572], ["O", 0.6243, 0.5564, 0.8825], ["O", 0.2386, 0.6818, 0.5888], ["Sc", 0.1926, 0.7235, 0.777], ["Sc", 0.6432, 0.8828, 0.5452], ["O", 0.5271, 0.8052, 0.9484], ["O", 0.3686, 0.678, 0.7937], ["O", 0.788, 0.3254, 0.7234], ["O", 0.5246, 0.3789, 0.7254], ["O", 0.8053, 0.8065, 0.8842], ["Sr", 0.0169, 0.5148, 0.931], ["Sc", 0.3447, 0.2808, 0.6472], ["O", 0.8771, 0.8855, 0.4562], ["O", 0.3064, 0.8561, 0.732], ["Sc", 0.4903, 0.1981, 0.7323], ["Sc", 0.2864, 0.0119, 0.6979], ["Sc", 0.2145, 0.4446, 0.8403], ["O", 0.7319, 0.5723, 0.6384], ["Sc", 0.0455, 0.3573, 0.5977], ["O", 0.717, 0.8039, 0.5989], ["O", 0.0308, 0.0401, 0.8921], ["O", 0.7753, 0.0172, 0.5441], ["O", 0.3987, 0.1751, 0.5907], ["O", 0.7333, 0.3192, 0.6351], ["Sc", 0.2366, 0.0994, 0.5836], ["Sc", 0.835, 0.9164, 0.6362], ["Sc", 0.9463, 0.9603, 0.5403], ["O", 0.7594, 0.371, 0.8224], ["O", 0.4915, 0.8768, 0.6527], ["O", 0.9642, 0.7894, 0.5567], ["Sc", 0.1987, 0.2332, 0.7591], ["Sc", 0.7729, 0.1865, 0.5797], ["Sr", 0.4667, 0.2717, 0.5198], ["O", 0.9461, 0.4966, 0.5768], ["Sc", 0.5226, 0.0463, 0.6272], ["Sc", 0.6484, 0.6741, 0.7493], ["O", 0.5375, 0.3065, 0.8766], ["Sc", 0.0405, 0.9797, 0.7743], ["O", 0.7233, 0.557, 0.5496], ["O", 0.2483, 0.8614, 0.6476], ["O", 0.6696, 0.31, 0.5531], ["Sc", 0.7605, 0.1881, 0.6808], ["O", 0.6424, 0.0347, 0.8513], ["O", 0.4568, 0.6592, 0.6245], ["Sc", 0.062, 0.2434, 0.5024], ["O", 0.7557, 0.8107, 0.692], ["O", 0.9898, 0.5413, 0.6809], ["Sc", 0.7006, 0.387, 0.885], ["O", 0.1249, 0.6171, 0.4481], ["O", 0.2585, 0.4602, 0.9546], ["O", 0.4642, 0.4065, 0.6297], ["O", 0.0012, 0.4238, 0.4824], ["O", 0.2906, 0.3257, 0.7074], ["O", 0.206, 0.1279, 0.6445], ["O", 0.9186, 0.2626, 0.5495], ["Sc", 0.3828, 0.38, 0.9145], ["O", 0.9953, 0.2956, 0.9521], ["O", 0.4665, 0.4863, 0.5504], ["O", 0.7762, 0.328, 0.4707], ["Sc", 0.3997, 0.4943, 0.7489], ["Sc", 0.6633, 0.3868, 0.7678], ["O", 0.7888, 0.4715, 0.9453], ["Sc", 0.754, 0.958, 0.7359], ["O", 0.4768, 0.7613, 0.5374], ["Sc", 0.5687, 0.6113, 0.5185], ["O", 0.0761, 0.3593, 0.7445], ["O", 0.8436, 0.0125, 0.7917], ["O", 0.9681, 0.2775, 0.6509], ["Sc", 0.3633, 0.8876, 0.5122], ["O", 0.6947, 0.7677, 0.4913], ["Sc", 0.6152, 0.7239, 0.652], ["O", 0.3704, 0.058, 0.8516], ["O", 0.9869, 0.0077, 0.6049], ["O", 0.1287, 0.1255, 0.9862], ["O", 0.1278, 0.6219, 0.991], ["O", 0.1664, 0.8904, 0.8129], ["O", 0.1191, 0.0722, 0.7224], ["O", 0.2274, 0.2266, 0.4745], ["Sc", 0.6232, 0.439, 0.6009], ["O", 0.6541, 0.8431, 0.7744], ["O", 0.4309, 0.1278, 0.6751], ["Sr", 0.4963, 0.0236, 0.9183], ["Sc", 0.148, 0.4487, 0.6952], ["Sc", 0.4819, 0.6158, 0.8404], ["Sc", 0.8311, 0.4487, 0.6773], ["Sc", 0.991, 0.2295, 0.8918], ["O", 0.794, 0.9715, 0.9578], ["O", 0.569, 0.5433, 0.7864], ["O", 0.3513, 0.1051, 0.7567], ["O", 0.5196, 0.6645, 0.7069], ["O", 0.3904, 0.3727, 0.4448], ["O", 0.236, 0.9257, 0.5594], ["Sc", 0.3474, 0.5292, 0.5982], ["Sc", 0.4226, 0.2294, 0.8338], ["O", 0.9547, 0.767, 0.6403], ["O", 0.4954, 0.9609, 0.5714], ["O", 0.1104, 0.1329, 0.8087], ["O", 0.8149, 0.2232, 0.8819], ["O", 0.018, 0.8025, 0.7455], ["Sc", 0.9202, 0.9102, 0.9197], ["Sc", 0.3846, 0.8141, 0.5994], ["O", 0.5598, 0.5424, 0.4622], ["O", 0.581, 0.2252, 0.7911], ["O", 0.2589, 0.5928, 0.7158], ["O", 0.4584, 0.2691, 0.9585], ["Sc", 0.7387, 0.1669, 0.826], ["Sc", 0.9253, 0.7062, 0.7021], ["Sc", 0.7145, 0.883, 0.8346], ["O", 0.6197, 0.1515, 0.4477], ["O", 0.6221, 0.1175, 0.9855], ["Sc", 0.6548, 0.7141, 0.9099], ["O", 0.0415, 0.3933, 0.8651], ["O", 0.5642, 0.7825, 0.8572], ["O", 0.6433, 0.6334, 0.9787], ["Sc", 0.8537, 0.6524, 0.5887], ["O", 0.2063, 0.4155, 0.6275], ["O", 0.1273, 0.5814, 0.8069], ["Sc", 0.0339, 0.1125, 0.6644], ["Sc", 0.1883, 0.0333, 0.8546], ["Sr", 0.427, 0.91, 0.7964], ["O", 0.6461, 0.0926, 0.7186], ["Sr", 0.9455, 0.4653, 0.7918], ["Sc", 0.3529, 0.7384, 0.6885], ["O", 0.9879, 0.7689, 0.9524], ["O", 0.0162, 0.0575, 0.4849], ["O", 0.7069, 0.0711, 0.6274], ["O", 0.2983, 0.9856, 0.9497], ["O", 0.3244, 0.3618, 0.793], ["Sc", 0.8304, 0.4136, 0.5246], ["O", 0.2812, 0.2863, 0.8747], ["O", 0.4697, 0.0047, 0.4811], ["Sc", 0.1125, 0.8047, 0.6025], ["O", 0.3514, 0.5261, 0.8722], ["O", 0.8759, 0.0345, 0.689], ["O", 0.7993, 0.5795, 0.7342], ["O", 0.2842, 0.7914, 0.4701]]}, "structure_after_r2scan": {"lattice_angstrom": [[10.88, 0.0, 0.0], [0.0, 10.88, 0.0], [0.0, 0.0, 31.361]], "sites_fractional": [["Si", 0.9706, 0.9882, 0.4386], ["Si", 0.2737, 0.2689, 0.4294], ["Si", 0.022, 0.5026, 0.4382], ["Si", 0.2136, 0.7196, 0.4312], ["Si", 0.5251, 0.0305, 0.435], ["Si", 0.7194, 0.2487, 0.4317], ["Si", 0.4773, 0.4769, 0.4256], ["Si", 0.7597, 0.7841, 0.4453], ["Si", 0.1253, 0.3758, 0.3891], ["Si", 0.3747, 0.1193, 0.39], ["Si", 0.1105, 0.8746, 0.3934], ["Si", 0.366, 0.6262, 0.389], ["Si", 0.6186, 0.3744, 0.3836], ["Si", 0.8683, 0.13, 0.3936], ["Si", 0.6296, 0.8805, 0.394], ["Si", 0.866, 0.6227, 0.4015], ["Si", 0.9982, 0.2477, 0.3479], ["Si", 0.244, 0.9943, 0.3485], ["Si", 0.9893, 0.7448, 0.35], ["Si", 0.2488, 0.4991, 0.345], ["Si", 0.4949, 0.2436, 0.3444], ["Si", 0.751, 0.0013, 0.3476], ["Si", 0.5013, 0.7528, 0.349], ["Si", 0.7529, 0.5053, 0.3484], ["Si", 0.125, 0.125, 0.3035], ["Si", 0.375, 0.375, 0.3035], ["Si", 0.125, 0.625, 0.3035], ["Si", 0.375, 0.875, 0.3035], ["Si", 0.625, 0.125, 0.3035], ["Si", 0.875, 0.375, 0.3035], ["Si", 0.625, 0.625, 0.3035], ["Si", 0.875, 0.875, 0.3035], ["Si", 0.0, 0.0, 0.2602], ["Si", 0.25, 0.25, 0.2602], ["Si", 0.0, 0.5, 0.2602], ["Si", 0.25, 0.75, 0.2602], ["Si", 0.5, 0.0, 0.2602], ["Si", 0.75, 0.25, 0.2602], ["Si", 0.5, 0.5, 0.2602], ["Si", 0.75, 0.75, 0.2602], ["Si", 0.125, 0.375, 0.2168], ["Si", 0.375, 0.125, 0.2168], ["Si", 0.125, 0.875, 0.2168], ["Si", 0.375, 0.625, 0.2168], ["Si", 0.625, 0.375, 0.2168], ["Si", 0.875, 0.125, 0.2168], ["Si", 0.625, 0.875, 0.2168], ["Si", 0.875, 0.625, 0.2168], ["Si", 0.0, 0.25, 0.1735], ["Si", 0.25, 0.0, 0.1735], ["Si", 0.0, 0.75, 0.1735], ["Si", 0.25, 0.5, 0.1735], ["Si", 0.5, 0.25, 0.1735], ["Si", 0.75, 0.0, 0.1735], ["Si", 0.5, 0.75, 0.1735], ["Si", 0.75, 0.5, 0.1735], ["Si", 0.125, 0.125, 0.1301], ["Si", 0.375, 0.375, 0.1301], ["Si", 0.125, 0.625, 0.1301], ["Si", 0.375, 0.875, 0.1301], ["Si", 0.625, 0.125, 0.1301], ["Si", 0.875, 0.375, 0.1301], ["Si", 0.625, 0.625, 0.1301], ["Si", 0.875, 0.875, 0.1301], ["Si", 0.0002, 0.9994, 0.0857], ["Si", 0.2536, 0.2483, 0.0876], ["Si", 0.9991, 0.4982, 0.0865], ["Si", 0.255, 0.7504, 0.0847], ["Si", 0.5002, 0.9969, 0.0871], ["Si", 0.752, 0.2536, 0.086], ["Si", 0.5018, 0.5003, 0.0844], ["Si", 0.7539, 0.7471, 0.0862], ["Si", 0.1305, 0.375, 0.0452], ["Si", 0.3765, 0.1226, 0.0443], ["Si", 0.1327, 0.881, 0.0416], ["Si", 0.3858, 0.6312, 0.0383], ["Si", 0.6309, 0.3779, 0.0399], ["Si", 0.8801, 0.1328, 0.0425], ["Si", 0.6329, 0.878, 0.0441], ["Si", 0.8775, 0.6223, 0.0407], ["Si", 0.0306, 0.2335, 0.9998], ["Si", 0.2385, 0.0236, 0.9966], ["Si", 0.0278, 0.7332, 0.0018], ["Si", 0.2352, 0.5163, 0.002], ["Si", 0.5208, 0.2266, 0.0025], ["Si", 0.7351, 0.0256, 0.0019], ["Si", 0.5383, 0.7416, 0.9964], ["Si", 0.738, 0.5168, 0.993], ["O", 0.1496, 0.249, 0.5556], ["O", 0.5912, 0.5427, 0.8887], ["O", 0.2227, 0.6827, 0.5876], ["Sc", 0.1816, 0.7174, 0.7784], ["Sc", 0.6234, 0.8923, 0.5423], ["O", 0.5252, 0.8017, 0.9488], ["O", 0.3503, 0.6955, 0.801], ["O", 0.7823, 0.322, 0.7285], ["O", 0.5198, 0.3665, 0.7248], ["O", 0.7979, 0.7983, 0.8851], ["Sr", 0.0119, 0.511, 0.9316], ["Sc", 0.3363, 0.2854, 0.6468], ["O", 0.8724, 0.8841, 0.4594], ["O", 0.2937, 0.8494, 0.7317], ["Sc", 0.495, 0.1844, 0.7315], ["Sc", 0.2877, 0.0019, 0.6948], ["Sc", 0.1976, 0.4282, 0.8396], ["O", 0.7081, 0.5776, 0.6385], ["Sc", 0.0346, 0.347, 0.596], ["O", 0.6966, 0.8066, 0.5975], ["O", 0.0213, 0.0381, 0.8915], ["O", 0.7652, 0.0175, 0.5459], ["O", 0.4063, 0.1959, 0.5894], ["O", 0.7127, 0.325, 0.6435], ["Sc", 0.2506, 0.1108, 0.5774], ["Sc", 0.8186, 0.9109, 0.6346], ["Sc", 0.9297, 0.9491, 0.5359], ["O", 0.7451, 0.375, 0.8253], ["O", 0.4724, 0.8905, 0.6528], ["O", 0.9483, 0.7792, 0.5546], ["Sc", 0.1903, 0.2201, 0.7548], ["Sc", 0.7845, 0.185, 0.5839], ["Sr", 0.4896, 0.29, 0.5156], ["O", 0.9313, 0.4885, 0.5785], ["Sc", 0.5193, 0.0566, 0.626], ["Sc", 0.6161, 0.6683, 0.7533], ["O", 0.5249, 0.294, 0.8758], ["Sc", 0.0296, 0.9747, 0.7698], ["O", 0.7154, 0.5565, 0.5493], ["O", 0.2277, 0.8584, 0.6482], ["O", 0.6764, 0.3101, 0.5588], ["Sc", 0.7716, 0.187, 0.6824], ["O", 0.6327, 0.0239, 0.8521], ["O", 0.4302, 0.6692, 0.6278], ["Sc", 0.0577, 0.2415, 0.5005], ["O", 0.7418, 0.8106, 0.689], ["O", 0.9609, 0.5296, 0.6852], ["Sc", 0.6845, 0.3805, 0.8868], ["O", 0.121, 0.6123, 0.4498], ["O", 0.2559, 0.4551, 0.9558], ["O", 0.448, 0.422, 0.6339], ["O", 0.9934, 0.4188, 0.4813], ["O", 0.282, 0.3331, 0.7073], ["O", 0.2044, 0.1274, 0.638], ["O", 0.918, 0.2573, 0.547], ["Sc", 0.3742, 0.3739, 0.9139], ["O", 0.9878, 0.2921, 0.9542], ["O", 0.4664, 0.4912, 0.5546], ["O", 0.7571, 0.3257, 0.4733], ["Sc", 0.379, 0.4642, 0.7452], ["Sc", 0.6486, 0.3827, 0.7713], ["O", 0.783, 0.4736, 0.9455], ["Sc", 0.7496, 0.9501, 0.7355], ["O", 0.4655, 0.7632, 0.5395], ["Sc", 0.5632, 0.6166, 0.5192], ["O", 0.0641, 0.3434, 0.7407], ["O", 0.834, 0.0077, 0.7923], ["O", 0.9394, 0.2343, 0.6388], ["Sc", 0.353, 0.886, 0.5118], ["O", 0.685, 0.7669, 0.4908], ["Sc", 0.5962, 0.7311, 0.6518], ["O", 0.3557, 0.0486, 0.8511], ["O", 0.9761, 0.9872, 0.6025], ["O", 0.128, 0.1247, 0.9876], ["O", 0.1261, 0.62, 0.991], ["O", 0.1437, 0.8859, 0.8113], ["O", 0.1197, 0.0638, 0.7176], ["O", 0.2244, 0.215, 0.4744], ["Sc", 0.61, 0.4387, 0.6035], ["O", 0.6439, 0.8393, 0.7741], ["O", 0.4247, 0.1335, 0.6737], ["Sr", 0.4874, 0.0243, 0.9194], ["Sc", 0.1301, 0.449, 0.6946], ["Sc", 0.4602, 0.609, 0.8425], ["Sc", 0.7894, 0.4587, 0.6835], ["Sc", 0.9754, 0.2237, 0.8946], ["O", 0.7942, 0.9716, 0.9585], ["O", 0.5358, 0.5308, 0.7876], ["O", 0.3492, 0.0974, 0.7542], ["O", 0.5025, 0.6694, 0.7069], ["O", 0.3827, 0.368, 0.4447], ["O", 0.2276, 0.9292, 0.5596], ["Sc", 0.3341, 0.5341, 0.5979], ["Sc", 0.4091, 0.2189, 0.8332], ["O", 0.9396, 0.7568, 0.639], ["O", 0.4761, 0.97, 0.5713], ["O", 0.1022, 0.1279, 0.8042], ["O", 0.7996, 0.217, 0.8831], ["O", 0.9957, 0.7993, 0.7437], ["Sc", 0.914, 0.904, 0.9196], ["Sc", 0.3656, 0.8236, 0.6004], ["O", 0.5484, 0.5204, 0.4679], ["O", 0.5732, 0.2166, 0.7921], ["O", 0.2424, 0.5872, 0.7178], ["O", 0.4591, 0.2704, 0.9587], ["Sc", 0.7271, 0.157, 0.8273], ["Sc", 0.905, 0.704, 0.7007], ["Sc", 0.7083, 0.8738, 0.8346], ["O", 0.6131, 0.1491, 0.4488], ["O", 0.6206, 0.1174, 0.9863], ["Sc", 0.6453, 0.7036, 0.9103], ["O", 0.0275, 0.3831, 0.8656], ["O", 0.5629, 0.7673, 0.856], ["O", 0.6415, 0.6328, 0.9811], ["Sc", 0.8399, 0.6486, 0.5877], ["O", 0.1883, 0.414, 0.6293], ["O", 0.1161, 0.5662, 0.8041], ["Sc", 0.0332, 0.0855, 0.6571], ["Sc", 0.1724, 0.0291, 0.8515], ["Sr", 0.4193, 0.907, 0.7959], ["O", 0.6484, 0.0874, 0.7178], ["Sr", 0.9339, 0.4498, 0.7884], ["Sc", 0.3322, 0.7282, 0.6881], ["O", 0.9837, 0.7665, 0.9533], ["O", 0.0117, 0.0537, 0.4848], ["O", 0.705, 0.0721, 0.6292], ["O", 0.298, 0.9795, 0.9532], ["O", 0.31, 0.3463, 0.7922], ["Sc", 0.8219, 0.4102, 0.5254], ["O", 0.2701, 0.2757, 0.8748], ["O", 0.4846, 0.9829, 0.4826], ["Sc", 0.0945, 0.8046, 0.6002], ["O", 0.3279, 0.515, 0.8715], ["O", 0.8776, 0.0222, 0.6895], ["O", 0.7661, 0.5771, 0.7367], ["O", 0.2752, 0.7858, 0.4714]]}, "definitions": "The barrier for holes is the channel's valence edge less the insulator's, and that for electrons is the insulator's conduction edge less the channel's. By our own rule, the glass's valence edge passes over one filled level for every 20 anions, which in oxides usually puts it 0.2 to 0.7 eV under the highest, and with nitrogen can put it further. Its conduction edge passes over up to as many empty levels that are spread over fewer than ten atoms.", "run_times": ["r²SCAN and HSE06 on the channel's crystal in our DFT code (8 atoms): 26 s on 16 vCPUs (Intel Xeon).", "melt, quench and vibrations of the glass with PET-MAD, 6 runs (103 atoms): 1,212 to 1,484 s each on 4 vCPUs (Intel Xeon).", "r²SCAN relaxation of the glass in our DFT code, 6 runs (103 atoms): 167 to 566 s each on 16 vCPUs (AMD EPYC, Intel Xeon).", "levels of the glass in our DFT code, once with HSE06 and twice with dielectric-dependent PBE0, 6 runs (103 atoms): 235 to 528 s each on 16 vCPUs (AMD EPYC, Intel Xeon).", "melt and quench of the insulator on the channel with PET-MAD, 10 runs (224 atoms): 611 to 2,261 s each on 16 vCPUs (AMD EPYC, Intel Xeon).", "r²SCAN relaxation of the stack in our DFT code, 10 runs (224 atoms): 129 to 383 s each on 16 vCPUs (AMD EPYC, Intel Xeon)."]}